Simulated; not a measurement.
{"formula": "Y2NiRh", "space_group": "P2_1/m", "property": "electric field gradients and quadrupole couplings", "method": {"name": "r²SCAN", "program": "our DFT code", "known_error": "In our tests on 74 crystals, 83 quadrupole couplings of various elements lay typically 10% from the measured ones, and within 25% four times in five, though small ones can be far off."}, "notes": ["The gradients are for atoms at rest. Vzz is the tensor's principal value of largest size. A coupling is the size of eQVzz/h, for the isotope's tabulated quadrupole moment Q (Stone, IAEA, INDC(NDS)-0833, 2021). A site's number counts its element's sites in the structure's order.", "The gradient at Ni is less sure than the known error says. In our repeats of gradients over 0.3 × 10²¹ V/m² that passed our other checks, our DFT code's and VASP's sizes differed by over a quarter at 17 of 48 sites of Ni and 12 of 44 of Ir, against 4% of all others."], "caution": "Some of these results are doubtful; see the notes after them.", "structure": {"cell": {"a": 5.651, "b": 4.042, "c": 7.698, "beta": 109.95}, "sites": [["Y", "2e", 0.216, 0.25, 0.428], ["Y", "2e", 0.2167, 0.25, 0.9303], ["Ni", "2e", 0.6494, 0.25, 0.7889], ["Rh", "2e", 0.6513, 0.25, 0.2864]], "relaxed_in": "r²SCAN", "starting_structure": "a calculated one from the Alexandria database"}, "values": {"sites": {"Y1": {"Vzz_1e21_V_per_m2": -1.93, "asymmetry": 0.5}, "Y2": {"Vzz_1e21_V_per_m2": -1.94, "asymmetry": 0.2}, "Ni": {"Vzz_1e21_V_per_m2": 3.42, "asymmetry": 0.23, "Vzz_axis": "along c", "isotope": "61Ni", "quadrupole_coupling_size_MHz": 13.4, "highest_NQR_line_MHz": 6.75}, "Rh": {"Vzz_1e21_V_per_m2": 4.95, "asymmetry": 0.41}}}, "ground_state": {"method": "r²SCAN", "program": "our DFT code", "energy_above_hull_meV_per_atom": 10, "magnetic_order": "none"}, "notes_on_the_results": {"notes": ["By Löwdin's projections, Ni's d orbitals hold 8.92 electrons, and dxy + dx²−y² − (dxz + dyz)/2 − dz² is −0.05, with z along the axis of Vzz. These counts move charge from anions to cations, so they compare only between sites with like neighbours, and to about 0.03 electron. A positive imbalance makes Vzz more positive, but uneven p orbitals, which aren't counted, often outweigh it.", "At Y1, Y2 and Rh, a coarser mesh of k-points may change the gradient by up to a quarter, or by 0.04 × 10²¹ V/m² where it is small."]}, "run_times": {"this_property": ["Our DFT code, r²SCAN single point with electric field gradients, 2 runs (8 atoms): 22 s (1,080 k-points) and 39 s (2,340 k-points) on 16 vCPUs (AMD EPYC).", "Our DFT code, r²SCAN single point (8 atoms, 560 k-points): 18 s on 16 vCPUs (AMD EPYC).", "Together these used 21 vCPU-minutes."]}}